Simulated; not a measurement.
{"formula": "InSbO4", "space_group": "P2_1/c", "property": "point defect", "of": {"defect": "Ni on In's site"}, "method": {"name": "HSE06 supercell at one k-point, with the atoms held where r²SCAN left them after a search in PBEsol, and corrected for its size", "program": "VASP 6.6.1, with our DFT code for the band gap and the permittivities, and pydefect 0.10.1 for the correction", "known_error": "Twelve levels of V to Ni in five semiconductors, none an oxide or halide, lay 0.2 eV too near the valence band on average and up to 0.75."}, "notes": ["Charges from +1 to −3 were calculated, in a supercell of 72 atoms whose images lie 9.6 Å apart. There, at one mean-value k-point, away from Γ, VASP relaxed 25 defect structures with PBEsol, and then, with r²SCAN, the best at each charge that the defect held. A relaxation stops, often at its first step in the second functional, once it is predicted to gain under 4 meV more in the first or 8 meV in the second, and that gain is counted. One that runs out of steps may have up to 50 meV left. The size correction (after Kumagai and Oba) uses a static permittivity of 9.8 to 13.0 by axis.", "Where Ni has a partly filled d or f shell, its levels are less sure, since its structures and spins come from semilocal functionals, and a hybrid too can misplace such a shell.", "Only the nearest neighbours are listed, so longer bonds may be left out.", "The remaining notes are on the crystal's structure and ground state.", "The gap of an oxide of Zn, Cd, In or tetravalent Sn in r²SCAN is often half the real one."], "caution": "Some of these results are doubtful; see the notes after them.", "structure": {"cell": {"a": 5.754, "b": 4.802, "c": 5.691, "beta": 111.22}, "sites": [["In", "2a", 0, 0, 0], ["Sb", "2d", 0.5, 0, 0.5], ["O", "4e", 0.1712, 0.1714, 0.3686], ["O", "4e", 0.3631, 0.7141, 0.6737]], "relaxed_in": "r²SCAN", "starting_structure": "a calculated one from the Alexandria database"}, "values": {"host_band_gap_eV": 2.74, "stable_charges": [1, 0, -1], "transition_levels": [{"charges": "+1/0", "above_valence_band_eV": 0.23, "below_conduction_band_eV": 2.5}, {"charges": "0/-1", "above_valence_band_eV": 1.17, "below_conduction_band_eV": 1.57}]}, "ground_state": {"method": "r²SCAN", "program": "our DFT code", "energy_above_hull_meV_per_atom": 0, "magnetic_order": "none"}, "notes_on_the_results": {"notes": ["VASP then ran HSE06 on three of the defect's structures and on the perfect cell, with the atoms held. Those are the states that were stable in r²SCAN or might become so, with any other spin that lay lowest in PBEsol but that neither of the two could hold, and the hybrid hasn't tested any other charge. The valence-band top is the perfect cell's highest level, moved by r²SCAN's step from its k-point to the true top, and the gap of 2.7 eV is HSE06's by our DFT code. These values leave out spin–orbit coupling, which hardly changes the ground state's gap.", "As the Fermi level rises through the gap, the defect's charge goes from +1 to 0, then −1. (+1/0) lies 0.23 eV above the valence-band top and 2.50 eV below the conduction-band bottom. (0/−1) lies 1.17 eV above the valence-band top and 1.57 eV below the conduction-band bottom.", "Counting from the valence-band top, the study from r²SCAN's energies, in the same gap, has (+1/0) at 0.96 eV; (0/−1) at 1.81 eV.", "At a charge of −1, with two unpaired electrons and 89% of the atoms' spin on one Ni, it has 6 O at 2.06 to 2.17 Å, where In had 6 O at 2.13 to 2.21 Å. At a charge of 0, with one unpaired electron and 79% of the atoms' spin on one Ni, it has 6 O at 1.92 to 2.14 Å, where In had 6 O at 2.13 to 2.21 Å. At a charge of +1, it has 6 O at 1.92 to 1.99 Å, where In had 6 O at 2.13 to 2.21 Å.", "HSE06 often makes so wide a gap too narrow, by a few tenths of an eV or, in the widest, by over 2 eV, so levels may lie further from one edge or both than is given, and one just inside the true gap may be missed."]}, "run_times": {"this_property": ["Our DFT code, r²SCAN single point (12 atoms, 64 k-points): 11 s on 4 vCPUs (AMD EPYC).", "Our DFT code, HSE06 single point (12 atoms, 64 k-points): 28 s on 16 vCPUs (AMD EPYC).", "Our DFT code, r²SCAN single point with band energies (12 atoms, 126 k-points, bands at 4 k-points): 13 s on 4 vCPUs (AMD EPYC).", "Our DFT code, r²SCAN DFPT Γ-point phonons, permittivity and Born charges with their ground state (12 atoms, 96 k-points, further k-points of its own for the field's response): 83 s on 16 vCPUs (AMD EPYC).", "pydefect, finite-size charge corrections, 26 runs: 1 to 2 s each on 4 vCPUs, summing to 50 s.", "Its runs, timed or not, include those on the perfect crystal, and the semilocal search for the defect's structures."]}}